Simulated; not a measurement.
{"material": "amorphous Hf₀.₈Al₀.₂O₁.₁₆N₀.₅ on GaN", "family": "amorphous insulators on GaN and silicon carbide", "design": {"channel": "GaN", "host": "Hf", "guest": "Al", "share": 0.2, "nitrogen": 0.3}, "what": "one periodic stack of amorphous Hf₀.₈Al₀.₂O₁.₁₆N₀.₅ and GaN(0001), with two interfaces", "formula": "Al8Ga120Hf32H18N142O52", "method": "Quenched from the melt with the learned potential PET-MAD, and partly relaxed in r²SCAN with the channel's inner planes held. The barriers use this stack's line-up, HSE06 edges for the channel, and dielectric-dependent PBE0 edges for the vibrating glass. The channel is two mirrored halves, whose backs are capped with hydrogen and face each other across a gap.", "check_against_measurements": {"summary": "Barriers for holes were compared with 18 photoemission values from three groups, mostly of simple oxides on GaN. A change of insulator within one group's values was 0.63 eV off, against 1.03 eV for predicting no change, but among the metal oxides alone it was hardly better than predicting no change. Barriers for electrons failed the same check (1.6 eV off, no better than no change), and oxynitrides, the interface's own dipole and the other properties are unchecked.", "properties": {"barrier for holes": {"bar": "missed, with an error in a change of 0.63 eV, where 0.5 was allowed and predicting no change gives 1.03", "least_change_taken_as_resolved": "0.65 eV"}}, "failed": {"barrier for electrons": "an error in a change of 1.63 eV, against a bar of 0.50 and 1.60 for predicting no change"}}, "known_limit": "Against 12 measured cases on GaN and SiC, ten of this method's conduction edges were within about 0.8 eV, as often high as low. MgO's was about 3 eV too low, and that of an oxide of Al and Ti 1.5 eV too high. So a change in the barrier for electrons between insulators was no better than predicting none.", "caveats": ["By our own rule, a cell is partly crystallised if its cations' strongest Bragg peak is over half a perfect crystal's. Glassy ones have 0.15 to 0.4 of it, and some lie between.", "The hybrid's gaps of these glasses can miss those of real films by about 2 eV either way. Silica's is 9.9 eV against a measured 8.9 (Afanas'ev and Stesmans, 2000), and MgO's barriers on GaN are 2.3 eV for holes and 0.1 for electrons, against a measured 1.2 and 2.8 (Supardan and colleagues, 2019)."], "against_photoemission": "This very pair wasn't compared. In the check's HfO₂ on GaN, the barrier for holes is 0.31 eV above the median of 2 series of measurements (whose values span 1.3 eV). Nitrogen moves the valence edge, and this design may miss by another amount.", "quench_ps": 13.8, "partly_crystallised": false, "strongest_bragg_peak_of_the_cations": 0.293, "barriers_ev": {"electrons": 0.924, "holes": 0.246}, "r2scan_gap_at_one_k_point_ev": 2.147, "largest_force_left_ev_angstrom": 0.111, "structure_from_learned_potential": {"lattice_angstrom": [[9.567, 5.524, 0.0], [-9.567, 5.524, 0.0], [0.0, 0.0, 44.008]], "sites_fractional": [["Ga", 0.0005, 0.5017, 0.6375], ["Ga", 0.1633, 0.8348, 0.6366], ["Ga", 0.9975, 0.0031, 0.6372], ["Ga", 0.1707, 0.3366, 0.6386], ["Ga", 0.3342, 0.6708, 0.6366], ["Ga", 0.3318, 0.1694, 0.6392], ["Ga", 0.5029, 0.5031, 0.6356], ["Ga", 0.6677, 0.8375, 0.6367], ["Ga", 0.5014, 0.0032, 0.637], ["Ga", 0.6668, 0.3346, 0.6375], ["Ga", 0.8352, 0.6695, 0.6339], ["Ga", 0.8336, 0.1692, 0.6381], ["N", 0.1656, 0.6686, 0.6226], ["N", 0.3318, 0.0032, 0.6236], ["N", 0.1664, 0.1699, 0.6235], ["N", 0.3349, 0.5035, 0.6231], ["N", 0.4999, 0.8353, 0.6225], ["N", 0.4988, 0.3331, 0.6234], ["N", 0.6673, 0.6688, 0.6216], ["N", 0.8342, 0.0051, 0.6222], ["N", 0.6678, 0.1682, 0.6228], ["N", 0.8347, 0.5005, 0.6225], ["N", 0.0009, 0.839, 0.6221], ["N", 0.003, 0.3356, 0.6242], ["Ga", 0.1664, 0.6669, 0.5783], ["Ga", 0.3332, 0.0009, 0.5789], ["Ga", 0.1668, 0.1672, 0.5789], ["Ga", 0.3331, 0.5002, 0.5785], ["Ga", 0.5, 0.8336, 0.5783], ["Ga", 0.4997, 0.3326, 0.5787], ["Ga", 0.6665, 0.6671, 0.5777], ["Ga", 0.8336, 0.0009, 0.5783], ["Ga", 0.667, 0.1665, 0.5786], ["Ga", 0.8335, 0.4993, 0.5782], ["Ga", 0.0008, 0.8348, 0.5779], ["Ga", 0.0004, 0.3333, 0.5791], ["N", 0.0, 0.5, 0.564], ["N", 0.1667, 0.8333, 0.564], ["N", 0.0, 0.0, 0.564], ["N", 0.1667, 0.3333, 0.564], ["N", 0.3333, 0.6667, 0.564], ["N", 0.3333, 0.1667, 0.564], ["N", 0.5, 0.5, 0.564], ["N", 0.6667, 0.8333, 0.564], ["N", 0.5, 0.0, 0.564], ["N", 0.6667, 0.3333, 0.564], ["N", 0.8333, 0.6667, 0.564], ["N", 0.8333, 0.1667, 0.564], ["Ga", 0.0, 0.5, 0.5195], ["Ga", 0.1667, 0.8333, 0.5195], ["Ga", 0.0, 0.0, 0.5195], ["Ga", 0.1667, 0.3333, 0.5195], ["Ga", 0.3333, 0.6667, 0.5195], ["Ga", 0.3333, 0.1667, 0.5195], ["Ga", 0.5, 0.5, 0.5195], ["Ga", 0.6667, 0.8333, 0.5195], ["Ga", 0.5, 0.0, 0.5195], ["Ga", 0.6667, 0.3333, 0.5195], ["Ga", 0.8333, 0.6667, 0.5195], ["Ga", 0.8333, 0.1667, 0.5195], ["N", 0.1667, 0.6667, 0.505], ["N", 0.3333, 1.0, 0.505], ["N", 0.1667, 0.1667, 0.505], ["N", 0.3333, 0.5, 0.505], ["N", 0.5, 0.8333, 0.505], ["N", 0.5, 0.3333, 0.505], ["N", 0.6667, 0.6667, 0.505], ["N", 0.8333, 1.0, 0.505], ["N", 0.6667, 0.1667, 0.505], ["N", 0.8333, 0.5, 0.505], ["N", 0.0, 0.8333, 0.505], ["N", 1.0, 0.3333, 0.505], ["Ga", 0.1667, 0.6667, 0.4605], ["Ga", 0.3333, 1.0, 0.4605], ["Ga", 0.1667, 0.1667, 0.4605], ["Ga", 0.3333, 0.5, 0.4605], ["Ga", 0.5, 0.8333, 0.4605], ["Ga", 0.5, 0.3333, 0.4605], ["Ga", 0.6667, 0.6667, 0.4605], ["Ga", 0.8333, 1.0, 0.4605], ["Ga", 0.6667, 0.1667, 0.4605], ["Ga", 0.8333, 0.5, 0.4605], ["Ga", 0.0, 0.8333, 0.4605], ["Ga", 1.0, 0.3333, 0.4605], ["N", 0.0, 0.5, 0.446], ["N", 0.1667, 0.8333, 0.446], ["N", 0.0, 0.0, 0.446], ["N", 0.1667, 0.3333, 0.446], ["N", 0.3333, 0.6667, 0.446], ["N", 0.3333, 0.1667, 0.446], ["N", 0.5, 0.5, 0.446], ["N", 0.6667, 0.8333, 0.446], ["N", 0.5, 0.0, 0.446], ["N", 0.6667, 0.3333, 0.446], ["N", 0.8333, 0.6667, 0.446], ["N", 0.8333, 0.1667, 0.446], ["Ga", 0.0, 0.5, 0.4015], ["Ga", 0.1667, 0.8333, 0.4015], ["Ga", 0.0, 0.0, 0.4015], ["Ga", 0.1667, 0.3333, 0.4015], ["Ga", 0.3333, 0.6667, 0.4015], ["Ga", 0.3333, 0.1667, 0.4015], ["Ga", 0.5, 0.5, 0.4015], ["Ga", 0.6667, 0.8333, 0.4015], ["Ga", 0.5, 0.0, 0.4015], ["Ga", 0.6667, 0.3333, 0.4015], ["Ga", 0.8333, 0.6667, 0.4015], ["Ga", 0.8333, 0.1667, 0.4015], ["N", 0.1667, 0.6667, 0.3869], ["N", 0.3333, 1.0, 0.3869], ["N", 0.1667, 0.1667, 0.3869], ["N", 0.3333, 0.5, 0.3869], ["N", 0.5, 0.8333, 0.3869], ["N", 0.5, 0.3333, 0.3869], ["N", 0.6667, 0.6667, 0.3869], ["N", 0.8333, 1.0, 0.3869], ["N", 0.6667, 0.1667, 0.3869], ["N", 0.8333, 0.5, 0.3869], ["N", 0.0, 0.8333, 0.3869], ["N", 1.0, 0.3333, 0.3869], ["H", 0.3333, 1.0, 0.3638], ["H", 0.1667, 0.1667, 0.3638], ["H", 0.3333, 0.5, 0.3638], ["H", 0.5, 0.8333, 0.3638], ["H", 0.6667, 0.6667, 0.3638], ["H", 0.6667, 0.1667, 0.3638], ["H", 0.8333, 0.5, 0.3638], ["H", 0.0, 0.8333, 0.3638], ["H", 1.0, 0.3333, 0.3638], ["Ga", 0.9957, 0.4967, 0.0004], ["Ga", 0.1611, 0.8289, 0.9987], ["Ga", 0.996, 0.996, 0.9993], ["Ga", 0.1587, 0.3312, 0.0004], ["Ga", 0.3265, 0.6623, 0.998], ["Ga", 0.3286, 0.1642, 0.0007], ["Ga", 0.4926, 0.4959, 0.0006], ["Ga", 0.6611, 0.8288, 0.0005], ["Ga", 0.4946, 0.9963, 0.0004], ["Ga", 0.6614, 0.3295, 0.0008], ["Ga", 0.8295, 0.6601, 0.0027], ["Ga", 0.8309, 0.1632, 0.0008], ["N", 0.1632, 0.6648, 0.0146], ["N", 0.3303, 0.9989, 0.0142], ["N", 0.1623, 0.1636, 0.0143], ["N", 0.3276, 0.4979, 0.0148], ["N", 0.4944, 0.8298, 0.014], ["N", 0.4956, 0.3307, 0.0144], ["N", 0.6612, 0.6618, 0.0146], ["N", 0.8291, 0.9951, 0.0148], ["N", 0.6625, 0.163, 0.0139], ["N", 0.8269, 0.4937, 0.0157], ["N", 0.9956, 0.8297, 0.0147], ["N", 0.9935, 0.329, 0.0156], ["Ga", 0.1667, 0.6667, 0.0586], ["Ga", 0.3328, 0.9996, 0.0589], ["Ga", 0.166, 0.1663, 0.0589], ["Ga", 0.3324, 0.5003, 0.0589], ["Ga", 0.4989, 0.8324, 0.0587], ["Ga", 0.4994, 0.3332, 0.0592], ["Ga", 0.6659, 0.666, 0.0592], ["Ga", 0.8333, 0.9994, 0.059], ["Ga", 0.6664, 0.1662, 0.0589], ["Ga", 0.8331, 0.4989, 0.0596], ["Ga", 0.0003, 0.8334, 0.059], ["Ga", 0.9995, 0.3329, 0.0594], ["N", 0.0, 0.5, 0.0736], ["N", 0.1667, 0.8333, 0.0736], ["N", 0.0, 0.0, 0.0736], ["N", 0.1667, 0.3333, 0.0736], ["N", 0.3333, 0.6667, 0.0736], ["N", 0.3333, 0.1667, 0.0736], ["N", 0.5, 0.5, 0.0736], ["N", 0.6667, 0.8333, 0.0736], ["N", 0.5, 0.0, 0.0736], ["N", 0.6667, 0.3333, 0.0736], ["N", 0.8333, 0.6667, 0.0736], ["N", 0.8333, 0.1667, 0.0736], ["Ga", 0.0, 0.5, 0.118], ["Ga", 0.1667, 0.8333, 0.118], ["Ga", 0.0, 0.0, 0.118], ["Ga", 0.1667, 0.3333, 0.118], ["Ga", 0.3333, 0.6667, 0.118], ["Ga", 0.3333, 0.1667, 0.118], ["Ga", 0.5, 0.5, 0.118], ["Ga", 0.6667, 0.8333, 0.118], ["Ga", 0.5, 0.0, 0.118], ["Ga", 0.6667, 0.3333, 0.118], ["Ga", 0.8333, 0.6667, 0.118], ["Ga", 0.8333, 0.1667, 0.118], ["N", 0.1667, 0.6667, 0.1326], ["N", 0.3333, 1.0, 0.1326], ["N", 0.1667, 0.1667, 0.1326], ["N", 0.3333, 0.5, 0.1326], ["N", 0.5, 0.8333, 0.1326], ["N", 0.5, 0.3333, 0.1326], ["N", 0.6667, 0.6667, 0.1326], ["N", 0.8333, 1.0, 0.1326], ["N", 0.6667, 0.1667, 0.1326], ["N", 0.8333, 0.5, 0.1326], ["N", 0.0, 0.8333, 0.1326], ["N", 1.0, 0.3333, 0.1326], ["Ga", 0.1667, 0.6667, 0.177], ["Ga", 0.3333, 1.0, 0.177], ["Ga", 0.1667, 0.1667, 0.177], ["Ga", 0.3333, 0.5, 0.177], ["Ga", 0.5, 0.8333, 0.177], ["Ga", 0.5, 0.3333, 0.177], ["Ga", 0.6667, 0.6667, 0.177], ["Ga", 0.8333, 1.0, 0.177], ["Ga", 0.6667, 0.1667, 0.177], ["Ga", 0.8333, 0.5, 0.177], ["Ga", 0.0, 0.8333, 0.177], ["Ga", 1.0, 0.3333, 0.177], ["N", 0.0, 0.5, 0.1916], ["N", 0.1667, 0.8333, 0.1916], ["N", 0.0, 0.0, 0.1916], ["N", 0.1667, 0.3333, 0.1916], ["N", 0.3333, 0.6667, 0.1916], ["N", 0.3333, 0.1667, 0.1916], ["N", 0.5, 0.5, 0.1916], ["N", 0.6667, 0.8333, 0.1916], ["N", 0.5, 0.0, 0.1916], ["N", 0.6667, 0.3333, 0.1916], ["N", 0.8333, 0.6667, 0.1916], ["N", 0.8333, 0.1667, 0.1916], ["Ga", 0.0, 0.5, 0.2361], ["Ga", 0.1667, 0.8333, 0.2361], ["Ga", 0.0, 0.0, 0.2361], ["Ga", 0.1667, 0.3333, 0.2361], ["Ga", 0.3333, 0.6667, 0.2361], ["Ga", 0.3333, 0.1667, 0.2361], ["Ga", 0.5, 0.5, 0.2361], ["Ga", 0.6667, 0.8333, 0.2361], ["Ga", 0.5, 0.0, 0.2361], ["Ga", 0.6667, 0.3333, 0.2361], ["Ga", 0.8333, 0.6667, 0.2361], ["Ga", 0.8333, 0.1667, 0.2361], ["N", 0.1667, 0.6667, 0.2506], ["N", 0.3333, 1.0, 0.2506], ["N", 0.1667, 0.1667, 0.2506], ["N", 0.3333, 0.5, 0.2506], ["N", 0.5, 0.8333, 0.2506], ["N", 0.5, 0.3333, 0.2506], ["N", 0.6667, 0.6667, 0.2506], ["N", 0.8333, 1.0, 0.2506], ["N", 0.6667, 0.1667, 0.2506], ["N", 0.8333, 0.5, 0.2506], ["N", 0.0, 0.8333, 0.2506], ["N", 1.0, 0.3333, 0.2506], ["H", 0.3333, 1.0, 0.2738], ["H", 0.1667, 0.1667, 0.2738], ["H", 0.3333, 0.5, 0.2738], ["H", 0.5, 0.8333, 0.2738], ["H", 0.6667, 0.6667, 0.2738], ["H", 0.6667, 0.1667, 0.2738], ["H", 0.8333, 0.5, 0.2738], ["H", 0.0, 0.8333, 0.2738], ["H", 1.0, 0.3333, 0.2738], ["O", 0.9963, 0.0168, 0.6795], ["N", 0.8023, 0.6531, 0.8493], ["O", 0.2868, 0.9826, 0.7312], ["O", 0.3095, 0.1829, 0.6812], ["O", 0.6565, 0.309, 0.8546], ["N", 0.1478, 0.3265, 0.9574], ["Hf", 0.6845, 0.6787, 0.6986], ["Hf", 0.4987, 0.1829, 0.9286], ["N", 0.7278, 0.5475, 0.7904], ["Hf", 0.7382, 0.251, 0.7098], ["O", 0.1033, 0.9444, 0.7894], ["N", 0.6518, 0.813, 0.9567], ["Hf", 0.6641, 0.9869, 0.9336], ["O", 0.1564, 0.2146, 0.7937], ["N", 0.3227, 0.6593, 0.9542], ["N", 0.2355, 0.6508, 0.79], ["O", 0.8195, 0.9792, 0.9072], ["Hf", 0.8212, 0.7981, 0.9376], ["O", 0.7944, 0.8274, 0.7993], ["Hf", 0.6564, 0.496, 0.8791], ["Hf", 0.9983, 0.1632, 0.9309], ["O", 0.5642, 0.1666, 0.7367], ["O", 0.7917, 0.6222, 0.7311], ["Al", 0.3052, 0.3306, 0.9411], ["Hf", 0.5757, 0.0126, 0.7641], ["Hf", 0.1952, 0.8324, 0.7683], ["O", 0.0549, 0.6602, 0.8437], ["Hf", 0.4054, 0.1773, 0.7556], ["N", 0.6881, 0.84, 0.6784], ["N", 0.253, 0.213, 0.7384], ["Al", 0.8536, 0.2576, 0.8108], ["O", 0.4621, 0.481, 0.958], ["O", 0.98, 0.3166, 0.905], ["O", 0.8296, 0.1772, 0.8476], ["O", 0.8181, 0.6356, 0.9592], ["O", 0.2266, 0.4051, 0.8428], ["O", 0.7351, 0.079, 0.7341], ["O", 0.7481, 0.8166, 0.7347], ["O", 0.031, 0.838, 0.7301], ["Hf", 0.1785, 0.5113, 0.7065], ["Hf", 0.7523, 0.9791, 0.8145], ["Al", 0.0517, 0.2051, 0.7616], ["O", 0.3604, 0.6961, 0.8512], ["O", 0.4975, 0.9935, 0.8522], ["O", 0.4981, 0.4607, 0.8465], ["Hf", 0.126, 0.4928, 0.933], ["O", 0.3616, 0.5417, 0.7293], ["Al", 0.1084, 0.0625, 0.8179], ["O", 0.4527, 0.2637, 0.7977], ["N", 0.669, 0.6673, 0.9036], ["O", 0.8237, 0.1342, 0.9581], ["O", 0.9867, 0.0576, 0.7373], ["N", 0.9759, 0.4859, 0.9584], ["Hf", 0.5228, 0.1453, 0.8261], ["Hf", 0.8011, 0.2831, 0.8811], ["O", 0.6544, 0.1504, 0.9085], ["Hf", 0.0233, 0.508, 0.7668], ["Hf", 0.8876, 0.7858, 0.7644], ["O", 0.6614, 0.8486, 0.8519], ["Hf", 0.3286, 0.8511, 0.7011], ["N", 0.9943, 0.6788, 0.7795], ["O", 0.8426, 0.6732, 0.6761], ["O", 0.9541, 0.9937, 0.8404], ["N", 0.9531, 0.4426, 0.8109], ["O", 0.8334, 0.1696, 0.6809], ["N", 0.9834, 0.8399, 0.9013], ["Al", 0.7077, 0.4657, 0.7524], ["O", 0.6587, 0.3344, 0.9571], ["Hf", 0.2988, 0.3156, 0.8769], ["O", 0.2056, 0.3702, 0.6813], ["Hf", 0.3408, 0.3564, 0.8108], ["O", 0.5034, 0.0052, 0.956], ["N", 0.6705, 0.1468, 0.8002], ["O", 0.012, 0.5087, 0.6805], ["Hf", 0.8354, 0.844, 0.8708], ["N", 0.5758, 0.8533, 0.7892], ["O", 0.1493, 0.8256, 0.6795], ["Al", 0.9012, 0.5902, 0.8158], ["N", 0.8449, 0.4247, 0.7376], ["O", 0.2604, 0.1737, 0.842], ["O", 0.5322, 0.3853, 0.7375], ["O", 0.9067, 0.1512, 0.7895], ["N", 0.1764, 0.1825, 0.9092], ["Hf", 0.8222, 0.9984, 0.7061], ["N", 0.1797, 0.856, 0.9569], ["Hf", 0.4896, 0.6449, 0.9301], ["Hf", 0.411, 0.6832, 0.7679], ["O", 0.3301, 0.4662, 0.9088], ["O", 0.0791, 0.3684, 0.7452], ["O", 0.4759, 0.3201, 0.9008], ["O", 0.454, 0.5451, 0.7914], ["O", 0.485, 0.9921, 0.6785], ["Hf", 0.143, 0.039, 0.711], ["N", 0.1496, 0.6639, 0.7308], ["O", 0.5006, 0.8316, 0.9056], ["O", 0.4256, 0.8396, 0.7397], ["O", 0.3396, 0.1877, 0.9563], ["N", 0.9917, 0.9885, 0.9558], ["Hf", 0.999, 0.6682, 0.8864], ["O", 0.5191, 0.5109, 0.6786], ["N", 0.1607, 0.6606, 0.9041], ["O", 0.3899, 0.0059, 0.7857], ["N", 0.8229, 0.4811, 0.901], ["Al", 0.5006, 0.8455, 0.8643], ["Hf", 0.3682, 0.3691, 0.7083], ["Hf", 0.9693, 0.6421, 0.7075], ["O", 0.3399, 0.0117, 0.9096], ["Hf", 0.1842, 0.5733, 0.8333], ["O", 0.6778, 0.3302, 0.6784], ["Hf", 0.6462, 0.6332, 0.8152], ["Hf", 0.3069, 0.8183, 0.9307], ["O", 0.3132, 0.6777, 0.6791], ["Hf", 0.1517, 0.9877, 0.929], ["Al", 0.8219, 0.4823, 0.9443]]}, "structure_after_r2scan": {"lattice_angstrom": [[9.567, 5.524, 0.0], [-9.567, 5.524, 0.0], [0.0, 0.0, 44.008]], "sites_fractional": [["Ga", 0.0023, 0.503, 0.6374], ["Ga", 0.1692, 0.8407, 0.6363], ["Ga", 0.9993, 0.0045, 0.6369], ["Ga", 0.1724, 0.3372, 0.6384], ["Ga", 0.336, 0.6724, 0.6365], ["Ga", 0.335, 0.1705, 0.6387], ["Ga", 0.5044, 0.5037, 0.6358], ["Ga", 0.6699, 0.8373, 0.6372], ["Ga", 0.5044, 0.0052, 0.6376], ["Ga", 0.6687, 0.3354, 0.6374], ["Ga", 0.8365, 0.669, 0.6351], ["Ga", 0.8353, 0.1698, 0.6382], ["N", 0.1677, 0.6714, 0.6227], ["N", 0.3377, 0.0068, 0.6229], ["N", 0.1687, 0.1706, 0.6232], ["N", 0.3367, 0.505, 0.6231], ["N", 0.5024, 0.837, 0.6228], ["N", 0.5012, 0.3348, 0.6231], ["N", 0.6697, 0.669, 0.6218], ["N", 0.8355, 0.0056, 0.6222], ["N", 0.6701, 0.1694, 0.6227], ["N", 0.8365, 0.5015, 0.6225], ["N", 0.0018, 0.8389, 0.6226], ["N", 0.0047, 0.3366, 0.6241], ["Ga", 0.1665, 0.6672, 0.5785], ["Ga", 0.3345, 0.0015, 0.5787], ["Ga", 0.1672, 0.1674, 0.5789], ["Ga", 0.3335, 0.5006, 0.5786], ["Ga", 0.5006, 0.8341, 0.5786], ["Ga", 0.5, 0.3329, 0.5787], ["Ga", 0.6669, 0.6672, 0.578], ["Ga", 0.8336, 0.001, 0.5785], ["Ga", 0.6672, 0.1667, 0.5787], ["Ga", 0.8337, 0.4997, 0.5784], ["Ga", 0.0004, 0.8344, 0.5783], ["Ga", 0.0005, 0.3333, 0.5792], ["N", 0.0, 0.5, 0.564], ["N", 0.1667, 0.8333, 0.564], ["N", 0.0, 0.0, 0.564], ["N", 0.1667, 0.3333, 0.564], ["N", 0.3333, 0.6667, 0.564], ["N", 0.3333, 0.1667, 0.564], ["N", 0.5, 0.5, 0.564], ["N", 0.6667, 0.8333, 0.564], ["N", 0.5, 0.0, 0.564], ["N", 0.6667, 0.3333, 0.564], ["N", 0.8333, 0.6667, 0.564], ["N", 0.8333, 0.1667, 0.564], ["Ga", 0.0, 0.5, 0.5195], ["Ga", 0.1667, 0.8333, 0.5195], ["Ga", 0.0, 0.0, 0.5195], ["Ga", 0.1667, 0.3333, 0.5195], ["Ga", 0.3333, 0.6667, 0.5195], ["Ga", 0.3333, 0.1667, 0.5195], ["Ga", 0.5, 0.5, 0.5195], ["Ga", 0.6667, 0.8333, 0.5195], ["Ga", 0.5, 0.0, 0.5195], ["Ga", 0.6667, 0.3333, 0.5195], ["Ga", 0.8333, 0.6667, 0.5195], ["Ga", 0.8333, 0.1667, 0.5195], ["N", 0.1667, 0.6667, 0.505], ["N", 0.3333, 1.0, 0.505], ["N", 0.1667, 0.1667, 0.505], ["N", 0.3333, 0.5, 0.505], ["N", 0.5, 0.8333, 0.505], ["N", 0.5, 0.3333, 0.505], ["N", 0.6667, 0.6667, 0.505], ["N", 0.8333, 1.0, 0.505], ["N", 0.6667, 0.1667, 0.505], ["N", 0.8333, 0.5, 0.505], ["N", 0.0, 0.8333, 0.505], ["N", 1.0, 0.3333, 0.505], ["Ga", 0.1667, 0.6667, 0.4605], ["Ga", 0.3333, 1.0, 0.4605], ["Ga", 0.1667, 0.1667, 0.4605], ["Ga", 0.3333, 0.5, 0.4605], ["Ga", 0.5, 0.8333, 0.4605], ["Ga", 0.5, 0.3333, 0.4605], ["Ga", 0.6667, 0.6667, 0.4605], ["Ga", 0.8333, 1.0, 0.4605], ["Ga", 0.6667, 0.1667, 0.4605], ["Ga", 0.8333, 0.5, 0.4605], ["Ga", 0.0, 0.8333, 0.4605], ["Ga", 1.0, 0.3333, 0.4605], ["N", 0.0, 0.5, 0.446], ["N", 0.1667, 0.8333, 0.446], ["N", 0.0, 0.0, 0.446], ["N", 0.1667, 0.3333, 0.446], ["N", 0.3333, 0.6667, 0.446], ["N", 0.3333, 0.1667, 0.446], ["N", 0.5, 0.5, 0.446], ["N", 0.6667, 0.8333, 0.446], ["N", 0.5, 0.0, 0.446], ["N", 0.6667, 0.3333, 0.446], ["N", 0.8333, 0.6667, 0.446], ["N", 0.8333, 0.1667, 0.446], ["Ga", 0.0, 0.5, 0.4015], ["Ga", 0.1667, 0.8333, 0.4015], ["Ga", 0.0, 0.0, 0.4015], ["Ga", 0.1667, 0.3333, 0.4015], ["Ga", 0.3333, 0.6667, 0.4015], ["Ga", 0.3333, 0.1667, 0.4015], ["Ga", 0.5, 0.5, 0.4015], ["Ga", 0.6667, 0.8333, 0.4015], ["Ga", 0.5, 0.0, 0.4015], ["Ga", 0.6667, 0.3333, 0.4015], ["Ga", 0.8333, 0.6667, 0.4015], ["Ga", 0.8333, 0.1667, 0.4015], ["N", 0.1667, 0.6667, 0.3869], ["N", 0.3333, 1.0, 0.3869], ["N", 0.1667, 0.1667, 0.3869], ["N", 0.3333, 0.5, 0.3869], ["N", 0.5, 0.8333, 0.3869], ["N", 0.5, 0.3333, 0.3869], ["N", 0.6667, 0.6667, 0.3869], ["N", 0.8333, 1.0, 0.3869], ["N", 0.6667, 0.1667, 0.3869], ["N", 0.8333, 0.5, 0.3869], ["N", 0.0, 0.8333, 0.3869], ["N", 1.0, 0.3333, 0.3869], ["H", 0.3333, 1.0, 0.3638], ["H", 0.1667, 0.1667, 0.3638], ["H", 0.3333, 0.5, 0.3638], ["H", 0.5, 0.8333, 0.3638], ["H", 0.6667, 0.6667, 0.3638], ["H", 0.6667, 0.1667, 0.3638], ["H", 0.8333, 0.5, 0.3638], ["H", 0.0, 0.8333, 0.3638], ["H", 1.0, 0.3333, 0.3638], ["Ga", 0.9983, 0.496, 0.0007], ["Ga", 0.1639, 0.8287, 0.9985], ["Ga", 0.9983, 0.9954, 0.9992], ["Ga", 0.1612, 0.331, 0.0003], ["Ga", 0.3287, 0.6619, 0.9977], ["Ga", 0.3312, 0.1641, 0.0007], ["Ga", 0.4946, 0.4958, 0.0006], ["Ga", 0.6632, 0.8284, 0.0002], ["Ga", 0.4968, 0.9961, 0.0003], ["Ga", 0.6635, 0.3293, 0.0009], ["Ga", 0.8316, 0.6592, 0.0029], ["Ga", 0.8332, 0.1626, 0.0009], ["N", 0.1656, 0.6644, 0.0147], ["N", 0.3329, 0.9991, 0.0144], ["N", 0.1648, 0.1632, 0.0144], ["N", 0.33, 0.4979, 0.0149], ["N", 0.4964, 0.8297, 0.014], ["N", 0.498, 0.3308, 0.0146], ["N", 0.6635, 0.6612, 0.0146], ["N", 0.8311, 0.9945, 0.0149], ["N", 0.6649, 0.1629, 0.014], ["N", 0.8292, 0.4932, 0.0158], ["N", 0.9977, 0.8288, 0.0147], ["N", 0.9957, 0.3281, 0.0157], ["Ga", 0.1672, 0.6669, 0.0585], ["Ga", 0.3332, 0.9998, 0.0588], ["Ga", 0.1662, 0.1664, 0.0587], ["Ga", 0.3325, 0.5003, 0.0588], ["Ga", 0.4989, 0.8323, 0.0585], ["Ga", 0.4997, 0.3332, 0.0591], ["Ga", 0.666, 0.6661, 0.0591], ["Ga", 0.8334, 0.9992, 0.0589], ["Ga", 0.6666, 0.1661, 0.0589], ["Ga", 0.8333, 0.499, 0.0597], ["Ga", 0.0006, 0.8335, 0.0589], ["Ga", 0.9997, 0.3329, 0.0594], ["N", 0.0, 0.5, 0.0736], ["N", 0.1667, 0.8333, 0.0736], ["N", 0.0, 0.0, 0.0736], ["N", 0.1667, 0.3333, 0.0736], ["N", 0.3333, 0.6667, 0.0736], ["N", 0.3333, 0.1667, 0.0736], ["N", 0.5, 0.5, 0.0736], ["N", 0.6667, 0.8333, 0.0736], ["N", 0.5, 0.0, 0.0736], ["N", 0.6667, 0.3333, 0.0736], ["N", 0.8333, 0.6667, 0.0736], ["N", 0.8333, 0.1667, 0.0736], ["Ga", 0.0, 0.5, 0.118], ["Ga", 0.1667, 0.8333, 0.118], ["Ga", 0.0, 0.0, 0.118], ["Ga", 0.1667, 0.3333, 0.118], ["Ga", 0.3333, 0.6667, 0.118], ["Ga", 0.3333, 0.1667, 0.118], ["Ga", 0.5, 0.5, 0.118], ["Ga", 0.6667, 0.8333, 0.118], ["Ga", 0.5, 0.0, 0.118], ["Ga", 0.6667, 0.3333, 0.118], ["Ga", 0.8333, 0.6667, 0.118], ["Ga", 0.8333, 0.1667, 0.118], ["N", 0.1667, 0.6667, 0.1326], ["N", 0.3333, 1.0, 0.1326], ["N", 0.1667, 0.1667, 0.1326], ["N", 0.3333, 0.5, 0.1326], ["N", 0.5, 0.8333, 0.1326], ["N", 0.5, 0.3333, 0.1326], ["N", 0.6667, 0.6667, 0.1326], ["N", 0.8333, 1.0, 0.1326], ["N", 0.6667, 0.1667, 0.1326], ["N", 0.8333, 0.5, 0.1326], ["N", 0.0, 0.8333, 0.1326], ["N", 1.0, 0.3333, 0.1326], ["Ga", 0.1667, 0.6667, 0.177], ["Ga", 0.3333, 1.0, 0.177], ["Ga", 0.1667, 0.1667, 0.177], ["Ga", 0.3333, 0.5, 0.177], ["Ga", 0.5, 0.8333, 0.177], ["Ga", 0.5, 0.3333, 0.177], ["Ga", 0.6667, 0.6667, 0.177], ["Ga", 0.8333, 1.0, 0.177], ["Ga", 0.6667, 0.1667, 0.177], ["Ga", 0.8333, 0.5, 0.177], ["Ga", 0.0, 0.8333, 0.177], ["Ga", 1.0, 0.3333, 0.177], ["N", 0.0, 0.5, 0.1916], ["N", 0.1667, 0.8333, 0.1916], ["N", 0.0, 0.0, 0.1916], ["N", 0.1667, 0.3333, 0.1916], ["N", 0.3333, 0.6667, 0.1916], ["N", 0.3333, 0.1667, 0.1916], ["N", 0.5, 0.5, 0.1916], ["N", 0.6667, 0.8333, 0.1916], ["N", 0.5, 0.0, 0.1916], ["N", 0.6667, 0.3333, 0.1916], ["N", 0.8333, 0.6667, 0.1916], ["N", 0.8333, 0.1667, 0.1916], ["Ga", 0.0, 0.5, 0.2361], ["Ga", 0.1667, 0.8333, 0.2361], ["Ga", 0.0, 0.0, 0.2361], ["Ga", 0.1667, 0.3333, 0.2361], ["Ga", 0.3333, 0.6667, 0.2361], ["Ga", 0.3333, 0.1667, 0.2361], ["Ga", 0.5, 0.5, 0.2361], ["Ga", 0.6667, 0.8333, 0.2361], ["Ga", 0.5, 0.0, 0.2361], ["Ga", 0.6667, 0.3333, 0.2361], ["Ga", 0.8333, 0.6667, 0.2361], ["Ga", 0.8333, 0.1667, 0.2361], ["N", 0.1667, 0.6667, 0.2506], ["N", 0.3333, 1.0, 0.2506], ["N", 0.1667, 0.1667, 0.2506], ["N", 0.3333, 0.5, 0.2506], ["N", 0.5, 0.8333, 0.2506], ["N", 0.5, 0.3333, 0.2506], ["N", 0.6667, 0.6667, 0.2506], ["N", 0.8333, 1.0, 0.2506], ["N", 0.6667, 0.1667, 0.2506], ["N", 0.8333, 0.5, 0.2506], ["N", 0.0, 0.8333, 0.2506], ["N", 1.0, 0.3333, 0.2506], ["H", 0.3333, 1.0, 0.2738], ["H", 0.1667, 0.1667, 0.2738], ["H", 0.3333, 0.5, 0.2738], ["H", 0.5, 0.8333, 0.2738], ["H", 0.6667, 0.6667, 0.2738], ["H", 0.6667, 0.1667, 0.2738], ["H", 0.8333, 0.5, 0.2738], ["H", 0.0, 0.8333, 0.2738], ["H", 1.0, 0.3333, 0.2738], ["O", 0.9984, 0.0188, 0.6791], ["N", 0.8076, 0.6506, 0.8502], ["O", 0.2845, 0.9752, 0.7326], ["O", 0.3149, 0.1826, 0.6807], ["O", 0.6642, 0.3068, 0.8549], ["N", 0.1515, 0.3261, 0.9575], ["Hf", 0.6808, 0.6699, 0.7002], ["Hf", 0.5036, 0.1799, 0.9289], ["N", 0.7264, 0.5069, 0.7941], ["Hf", 0.7308, 0.2413, 0.7096], ["O", 0.1116, 0.9482, 0.7874], ["N", 0.6546, 0.8102, 0.9566], ["Hf", 0.6684, 0.9855, 0.9335], ["O", 0.1668, 0.2159, 0.7936], ["N", 0.3245, 0.6577, 0.954], ["N", 0.2402, 0.6451, 0.7892], ["O", 0.824, 0.9783, 0.9076], ["Hf", 0.8237, 0.7948, 0.9376], ["O", 0.7929, 0.8088, 0.7978], ["Hf", 0.6602, 0.4936, 0.8801], ["Hf", 0.0021, 0.1606, 0.931], ["O", 0.5622, 0.1661, 0.7382], ["O", 0.7839, 0.6192, 0.7348], ["Al", 0.3096, 0.329, 0.9413], ["Hf", 0.5774, 0.01, 0.7648], ["Hf", 0.2063, 0.8199, 0.7692], ["O", 0.0571, 0.6533, 0.843], ["Hf", 0.3971, 0.1687, 0.7568], ["N", 0.691, 0.8328, 0.6787], ["N", 0.2443, 0.2042, 0.7372], ["Al", 0.8651, 0.2488, 0.8105], ["O", 0.4647, 0.4809, 0.9583], ["O", 0.9852, 0.3141, 0.9052], ["O", 0.8428, 0.1774, 0.8479], ["O", 0.8222, 0.6342, 0.9595], ["O", 0.2328, 0.4057, 0.8432], ["O", 0.7314, 0.0723, 0.7334], ["O", 0.7464, 0.8163, 0.7345], ["O", 0.0237, 0.8257, 0.7245], ["Hf", 0.1814, 0.5119, 0.7057], ["Hf", 0.7588, 0.9692, 0.813], ["Al", 0.0696, 0.1987, 0.7597], ["O", 0.3656, 0.6989, 0.8504], ["O", 0.499, 0.9943, 0.8528], ["O", 0.5031, 0.4538, 0.847], ["Hf", 0.1265, 0.4897, 0.9327], ["O", 0.3676, 0.5421, 0.7284], ["Al", 0.114, 0.0614, 0.8171], ["O", 0.4485, 0.2547, 0.7986], ["N", 0.6718, 0.666, 0.9038], ["O", 0.8273, 0.1304, 0.9586], ["O", 0.9838, 0.0333, 0.7392], ["N", 0.9794, 0.4837, 0.9588], ["Hf", 0.5319, 0.1454, 0.826], ["Hf", 0.8068, 0.2799, 0.8805], ["O", 0.6612, 0.1501, 0.9087], ["Hf", 0.0273, 0.4993, 0.7665], ["Hf", 0.9092, 0.813, 0.7614], ["O", 0.6681, 0.856, 0.8522], ["Hf", 0.3338, 0.8547, 0.7012], ["N", 0.9989, 0.6776, 0.7784], ["O", 0.8363, 0.6592, 0.6774], ["O", 0.956, 0.9834, 0.8385], ["N", 0.9635, 0.4357, 0.8102], ["O", 0.8314, 0.1643, 0.6807], ["N", 0.9853, 0.8378, 0.9014], ["Al", 0.7044, 0.4557, 0.7539], ["O", 0.6628, 0.3335, 0.9575], ["Hf", 0.3026, 0.3103, 0.8775], ["O", 0.207, 0.3693, 0.6807], ["Hf", 0.347, 0.3576, 0.812], ["O", 0.5089, 0.0051, 0.9564], ["N", 0.6788, 0.139, 0.8009], ["O", 0.0146, 0.5086, 0.68], ["Hf", 0.8375, 0.8422, 0.8705], ["N", 0.5819, 0.8501, 0.788], ["O", 0.1777, 0.864, 0.6782], ["Al", 0.9067, 0.5798, 0.8144], ["N", 0.845, 0.4218, 0.7363], ["O", 0.2578, 0.1688, 0.8429], ["O", 0.5273, 0.3789, 0.7382], ["O", 0.9156, 0.1419, 0.7884], ["N", 0.1821, 0.1805, 0.9102], ["Hf", 0.8233, 0.9935, 0.7062], ["N", 0.186, 0.8552, 0.9569], ["Hf", 0.491, 0.6421, 0.9296], ["Hf", 0.421, 0.6797, 0.7679], ["O", 0.3341, 0.4637, 0.9089], ["O", 0.0832, 0.362, 0.7441], ["O", 0.4805, 0.3178, 0.9015], ["O", 0.4646, 0.5414, 0.7911], ["O", 0.4958, 0.9971, 0.6795], ["Hf", 0.1469, 0.027, 0.7082], ["N", 0.1478, 0.659, 0.73], ["O", 0.504, 0.8303, 0.9055], ["O", 0.4169, 0.8346, 0.7417], ["O", 0.3462, 0.1877, 0.9569], ["N", 0.9958, 0.9855, 0.9559], ["Hf", 0.001, 0.6666, 0.8855], ["O", 0.5195, 0.5056, 0.6784], ["N", 0.1631, 0.6575, 0.9034], ["O", 0.3953, 0.0024, 0.7869], ["N", 0.8285, 0.48, 0.9013], ["Al", 0.5061, 0.8474, 0.864], ["Hf", 0.3677, 0.3642, 0.7085], ["Hf", 0.9525, 0.6197, 0.7101], ["O", 0.344, 0.01, 0.9099], ["Hf", 0.1895, 0.5702, 0.8334], ["O", 0.6787, 0.3277, 0.6782], ["Hf", 0.6579, 0.6132, 0.8148], ["Hf", 0.3097, 0.8154, 0.9301], ["O", 0.3157, 0.6813, 0.6788], ["Hf", 0.154, 0.984, 0.9287], ["Al", 0.8257, 0.4806, 0.9443]]}, "definitions": "The barrier for holes is the channel's valence edge less the insulator's, and that for electrons is the insulator's conduction edge less the channel's. By our own rule, the glass's valence edge passes over one filled level for every 20 anions, which in oxides usually puts it 0.2 to 0.7 eV under the highest, and with nitrogen can put it further. Its conduction edge passes over up to as many empty levels that are spread over fewer than ten atoms.", "run_times": ["r²SCAN and HSE06 on the channel's crystal (4 atoms): 11 s on 16 vCPUs (Intel Xeon).", "melt, quench and vibrations of the glass with PET-MAD, 6 runs (106 atoms): 945 to 2,847 s each on 4 vCPUs (AMD EPYC, Intel Xeon).", "r²SCAN relaxation of the glass in the DFT code, 6 runs (106 atoms): 215 to 670 s each on 16 vCPUs (AMD EPYC, Intel Xeon).", "levels of the glass in the DFT code, once with HSE06 and twice with dielectric-dependent PBE0, 6 runs (106 atoms): 436 to 1,176 s each on 16 vCPUs (AMD EPYC, Intel Xeon).", "melt and quench of the insulator on the channel with PET-MAD, 10 runs (282 atoms): 505 to 1,475 s each on 16 vCPUs (AMD EPYC, Intel Xeon).", "r²SCAN relaxation of the stack in the DFT code, 10 runs (372 atoms): 505 to 1,311 s each on 16 vCPUs (Intel Xeon)."]}